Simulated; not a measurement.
{"formula": "La12GeSi6", "space_group": "Im-3", "property": "Bader charges", "method": {"name": "r²SCAN, with Bader's analysis of the density", "program": "our DFT code", "known_error": "In our tests on over 100 crystals, our DFT code's and VASP's mean charges of an element differed by 0.01 e in the median, and by about 0.3 e at most, in perchlorates, where our DFT code's match a calculation with all the electrons."}, "notes": ["A Bader charge is not an oxidation state: in a salt it's usually smaller, and in an alloy it also counts how the atoms share the space.", "Our own script averages the atoms' charges, and gives any maximum of the density on a bond between two like atoms of a non-metal or metalloid to those atoms.", "Electrons between the atoms, as in an electride, count as an atom's unless the density has a maximum there."], "values": {"mean_charges_e": {"La": 0.96, "Ge": -2.08, "Si": -1.49}, "mean_basin_volumes_Å3": {"La": 29.1, "Ge": 43.9, "Si": 28.3}, "electrons_outside_the_atoms_per_formula_unit": 0.56}, "structure": {"cell": {"a": 10.445}, "sites": [["La", "24g", 0, 0.1885, 0.2949], ["Ge", "2a", 0, 0, 0], ["Si", "12e", 0.112, 0, 0.5]], "relaxed_in": "r²SCAN", "starting_structure": "a calculated one from the Alexandria database"}, "ground_state": {"method": "r²SCAN", "program": "our DFT code", "energy_above_hull_meV_per_atom": 88, "magnetic_order": "none"}, "notes_on_the_results": {"notes": ["The density has maxima away from the nuclei, whose 0.56 electrons per formula unit belong to no atom."]}, "run_times": {"this_property": ["Our DFT code, r²SCAN single point with Bader charges (19 atoms, 6×6×6 k-mesh): 25 s on 16 vCPUs (Intel Xeon)."]}}